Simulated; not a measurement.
{"fragment": "SiH3F", "formula": "SiH3F", "face": "CoSi₂(110)", "about": "Part of a network of reactions for the thermal atomic layer deposition of CoSi2 on itself. The slab was cut from the crystal at rev-vdW-DF2's lattice (a = 5.349 Å), and is 7.6 Å thick, with its lowest 60% of atoms held and Co and Si outermost. In rev-vdW-DF2 its surface energy is 16% above that of the lowest face that was tried, (111), at chemical potentials midway between those of the film's equilibria with its two neighbouring solids. In rev-vdW-DF2's tests of this slab with Cl, CO and an adatom, a finer k-mesh than the energies' moved an energy of adsorption by up to 0.03 eV (1.8%), a wider cell (where the site was the same) by 0.02 eV (1.3%), and more held layers by 0.03 eV (1.8%), where the percentages are of those energies' mean size.", "method": "Plane-wave PAW DFT. rev-vdW-DF2 made the structures and vibrations, from starts that learned potentials proposed, and r²SCAN+rVV10, optB88-vdW and RPBE are single points on those structures. optB88-vdW is close kin to rev-vdW-DF2, so their agreement shows little, and RPBE has no dispersion, so it binds large fragments too weakly. A star marks what is adsorbed. Each fragment is alone in its cell on a clean face, where a film that grows is crowded and rough. Energies are electronic, with no zero-point energy unless they say so. The slab is Co30Si60, with its lowest 54 atoms held, in a cell of 1.21 nm² by 25 Å, with a dipole correction. Its k-mesh is 2×2 shifted for structures and 3×3 shifted for energies, which are extrapolated from a Gaussian smearing of 0.2 eV. Each energy had a search for lower electronic states. rev-vdW-DF2's also tested for a magnet, and the other methods have spin only where it found one. Free molecules and solids were relaxed in rev-vdW-DF2 too, in cells and meshes of their own, and each method has one cutoff for them and the slab. Atoms count as bonded within 1.22 times the sum of their covalent radii plus 0.1 Å, and hollows of different stacking aren't told apart. Wavenumbers are with the slab held still, so by the reduced mass the stretch of a bond to one of its atoms is too low, by up to about half where that atom is much the lighter.", "search": "The learned potential PET-MAD relaxed 40 starts, which were made by bringing the free molecule down onto the face, so a form that lies behind a barrier isn't among them. It then tried 16 changes to the lowest. Another learned potential relaxed 96 more starts. DFT relaxed 5 of the proposed structures.", "known_errors": ["Against 9 binding energies of H, O and small molecules on Ru, Rh and Ir, derived from measurements, the mean absolute error was 0.33 eV (29% of the mean size) in rev-vdW-DF2, 0.49 (43%) in r²SCAN+rVV10, 0.33 (29%) in optB88-vdW and 0.29 (25%) in RPBE. In rev-vdW-DF2, all of them were too strong. RPBE's error is mostly that of NH₃ and two alkanes, which it binds too weakly or not at all. In rev-vdW-DF2, 7 differences between them of over 0.2 eV (0.61 on average) were 25% off, and 100% had the right sign. So rev-vdW-DF2 missed our pass mark (0.2 eV and 25%, with differences under 50% off and 85% right in sign). Trends between faces are barely tested. No measured case had a halogen, a precursor or a large ligand, or was on Mo or a compound.", "A random 75 early fragments were searched again, about three times as hard and from another seed. In rev-vdW-DF2 that found a state over 0.1 eV lower (3% of a mean formation energy) in 6 of them, by at most 0.8 eV. The larger ones among them had had about 50 to 65 starts on PET-MAD, where later ones have 112."], "first_starts_that_became_something_else_on_PET-MAD": {"SiH2F* + H*": 26}, "run_times": ["a search for a fragment's poses with the learned potential PET-MAD (95 atoms): 763 s on 16 vCPUs (Intel Xeon).", "relaxations with a learned potential, and not DFT (95 atoms): 16 s on one shared H100.", "rev-vdW-DF2 relaxation of a slab, 6 runs (90 to 95 atoms): 25 to 378 s each on 16 vCPUs (AMD EPYC, Intel Xeon).", "rev-vdW-DF2 single point on a slab, with a search for lower electronic states, 2 runs (90 atoms): 59 to 470 s each on 16 vCPUs (AMD EPYC, Intel Xeon).", "r²SCAN+rVV10 single point on a slab, with a search for lower electronic states (90 atoms): 132 s on 16 vCPUs (AMD EPYC).", "optB88-vdW single point on a slab, with a search for lower electronic states (90 atoms): 154 s on 16 vCPUs (Intel Xeon).", "RPBE single point on a slab, with a search for lower electronic states (90 atoms): 38 s on 16 vCPUs (AMD EPYC)."]}